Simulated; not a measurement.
{"formula": "Er5Bi3", "space_group": "Pnma", "property": "orbital make-up of the electronic states", "method": {"name": "r²SCAN+rVV10, with Löwdin's projections of the states", "program": "our DFT code", "known_error": "In our tests on 61 crystals, our DFT code and VASP agreed within 0.05 eV on a centre and 1 point on a share nine times in ten, but another choice of orbitals often changes a share by 10 to 60% of itself, and typically moves a centre by 0.1 eV, or by 0.3 for an early metal's d and 0.7 for a metal's p."}, "notes": ["Our DFT code projects the states on free atoms' orbitals, made orthogonal by Löwdin's method, and our own script averages over energy, so counts and shares are approximate.", "A shell's centre is the mean energy of the middle 80% of its filled states, over all its element's atoms, and its marks are the means around their 10% and 90% points. Its count includes its share of the bonds, so a formally empty shell has one too.", "Energies are from the Fermi level, and states are counted down to −17 eV. A shell may have gaps between its marks, so its centre is a mean and needn't be a level. Weight in a distant band can pull a mark far out, and the centre too.", "Densities of states are of both spins, and are converged to about 5%, except beside narrow peaks and in dips. Those at the Fermi level are averaged over about 0.1 eV, so beside a steep edge they take in its tail.", "The rest of the states lies in shells that aren't named, such as most elements' outer s, or in no orbital, as between the atoms. Most metals' empty p shells aren't projected on, so their neighbours' counts and shares take in part of that weight.", "The d shell of Er is wide enough to take in part of the neighbours' states, so its weight in the filled states and at the Fermi level can be too high.", "These states are calculated without spin–orbit coupling, which would split Bi 6p.", "The remaining notes are on the crystal's structure and ground state.", "Er is calculated as trivalent, with its 4f electrons held in the core, so their moment and levels are left out. Its PAW file is pslibrary's, regenerated with an added f projector that was set by agreement with VASP.", "The ground state's values with spin–orbit coupling are our DFT code's without it, plus the changes that VASP finds in r²SCAN, since our DFT code can't add it with our PAW files that hold 4f electrons in the core."], "values": {"filled_shells": {"Er 5d": {"electrons_per_atom": 2.2, "centre_eV": -1.97, "lower_mark_eV": null, "upper_mark_eV": -0.2}, "Bi 6s": {"electrons_per_atom": 1.6, "centre_eV": -11.58, "lower_mark_eV": -12.0, "upper_mark_eV": -10.4}, "Bi 6p": {"electrons_per_atom": 3.7, "centre_eV": -3.2, "lower_mark_eV": -4.8, "upper_mark_eV": -1.9}}, "states_at_the_fermi_level_per_eV_per_atom": 0.63, "mean_states_per_eV_per_atom_in_ranges_from_the_fermi_level": {"−1.5 to 0 eV": 0.5, "−0.3 to 0 eV": 0.73, "0 to 0.3 eV": 0.67, "0 to 1.5 eV": 0.68}, "shares_at_the_fermi_level_percent": {"Er 5d": 86, "Bi 6p": 6, "the rest": 8}, "states_at_the_fermi_level_per_eV_per_atom_of_its_element": {"Er 5d": 0.87, "Bi 6s": 0.007, "Bi 6p": 0.093}}, "structure": {"cell": {"a": 8.098, "b": 9.327, "c": 11.819}, "sites": [["Er", "4c", 0.024, 0.25, 0.0114], ["Er", "4c", 0.1857, 0.25, 0.282], ["Er", "4c", 0.3542, 0.25, 0.7847], ["Er", "8d", 0.1935, 0.0644, 0.5594], ["Bi", "4c", 0.4067, 0.25, 0.0423], ["Bi", "8d", 0.0657, 0.0042, 0.8258]], "relaxed_in": "r²SCAN+rVV10", "starting_structure": "a calculated one from the Materials Project"}, "ground_state": {"method": "r²SCAN+rVV10", "program": "our DFT code", "energy_above_hull_meV_per_atom": 0, "magnetic_order_without_4f_moments": "none"}, "notes_on_the_results": {"notes": ["Part of Er 5d lies far down, among the s bands, which pull its lower mark down to −6.8 eV, so that isn't given as a value.", "Within 1.5 eV of the Fermi level the density of states, per eV and atom and averaged over about 0.1 eV, is highest (0.81) at −0.75 eV. Within 1.5 eV of the Fermi level it is lowest (0.007) at −1.40 eV."]}, "run_times": {"this_property": ["Our DFT code, r²SCAN+rVV10 single point with density of states (32 atoms, 60 k-points, 336-point k-mesh for the density of states): 5.6 min on 16 vCPUs (Intel Xeon)."]}}